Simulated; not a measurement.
{"formula": "Ag2GeTeO6", "space_group": "R3", "property": "large polarons", "method": {"name": "r²SCAN, by Fröhlich's model and Feynman's solution of it, from the band masses, the Born charges and the vibrations at Γ", "program": "dft", "known_error": "In our tests on six simple semiconductors and halides, the electrons' coupling lay within 20% of the value that follows from measurements in five (listed by Devreese, arXiv:cond-mat/0004497) and was half of it in CuCl (whose measured phonon we took from memory), and holes, edges of d or f bands and compounds of Pb, Bi or Po weren't tested."}, "notes": ["Spin–orbit coupling is left out. Where an edge is made of the levels of Te, other than s levels, it can change that carrier's mass severalfold, and the other values change with the mass.", "Masses are in electron masses, at the polar phonons' energy from each band edge, and α is the Fröhlich coupling. The model leaves out short-range forces, which can trap a carrier whatever its α.", "Here k is in the reciprocal vectors of the cell that is given.", "The remaining notes are on the crystal's structure and ground state.", "r²SCAN puts Cu's and Ag's filled d levels too high, so such a compound's gap is typically 0.8 to 1.5 eV too narrow, and can close."], "caution": "Some of these results are doubtful; see the notes after them.", "structure": {"cell": {"a": 5.115, "c": 17.043}, "sites": [["Ag", "3a", 0, 0, 0], ["Ag", "3a", 0, 0, 0.2862], ["Ge", "3a", 0, 0, 0.4788], ["Te", "3a", 0, 0, 0.8062], ["O", "9b", 0.0096, 0.3891, 0.0786], ["O", "9b", 0.0504, 0.7169, 0.5388]], "relaxed_in": "r²SCAN", "starting_structure": "a calculated one, made by putting other elements into a structure from the Materials Project or the Crystallography Open Database and relaxing it with the learned potential PET-OMat"}, "values": {"electron_frohlich_coupling": 1.3, "electron_polaron_binding_meV": 63, "electron_polaron_mass_m_e": 0.36, "hole_frohlich_coupling": 3.64, "hole_polaron_binding_meV": 185, "hole_polaron_mass_m_e": null, "mean_longitudinal_polar_phonon_meV": 48}, "ground_state": {"method": "r²SCAN", "program": "dft", "energy_above_hull_meV_per_atom": 0, "magnetic_order": "none"}, "notes_on_the_results": {"notes": ["ε∞ is 4.38 and ε₀ is 10.9, and 1/ε∞ − 1/ε₀, as a mean over directions, is 0.137. The longitudinal polar modes that screen most lie between 11 and 86 meV. One mean stands for them only roughly.", "Electrons, at Γ: the conductivity mass is 0.28, and α uses ⟨√m⟩² = 0.28. Summed over the polar modes, α is 1.30, and with a mean phonon of 48 meV the length √(ħ/2mω) is 16.9 Å. The polaron is bound by 63.2 meV, and its mass is 0.36.", "Holes, at a point near k = (0.25, −0.08, 0.5): the conductivity mass is 2.0, and α uses ⟨√m⟩² = 2.2. Summed over the polar modes, α is 3.64, and with a mean phonon of 48 meV the length √(ħ/2mω) is 6.0 Å. The polaron is bound by 185 meV, and its mass is 5.8. With the band's anisotropy, the coupling adds to the polaron's mass, to first order, as α = 4.63 would in a round band. By direction and band, the masses run from about 0.86 to 9.7 or more, so one mass stands for them only roughly. The band is no ellipsoid, and by a rough estimate its warping could change the polaron's mass by over a fifth. So the polaron's mass counts as no value. At Γ the valence bands are within 0.02 eV of this edge, which a parabola with that conductivity mass wouldn't be, so the holes' values are rough.", "Each band within 0.12 eV of an edge is calculated out to 0.4 Å⁻¹ from it, and interpolated smoothly between the calculated directions. The conductivity mass is from the carriers' mean squared speed in those bands, by Boltzmann's weights. Their kT is set to two fifths of the phonons' energy, so that a parabolic band's current would be carried at that energy.", "For the coupling and the range of masses, a band is taken as a parabola in each direction, which understates α and the polaron's mass where it flattens further out. Where it doesn't reach the phonons' energy, the parabola is fitted where it comes nearest to that, and is rough. In the coupling, a split-off band counts by its Boltzmann factor at 300 K, or is left out if it's over 0.04 eV away and flat in some direction. A polaron's mass is the conductivity mass times the factor that Feynman's whole solution gives for the ellipsoid that best fits its band.", "The stiffness against its softest strain is too small, or too uncertain, to tell whether the structure is mechanically stable.", "With so narrow a calculated gap, ε∞ and a light band's mass can be far off, and the polarons' values with them."]}, "run_times": {"this_property": ["r²SCAN DFPT Γ-point phonons, permittivity and Born charges with their ground state (10 atoms, 196 k-points, further k-points of its own for the field's response): 1.8 min on 4 vCPUs (AMD EPYC 9R45).", "r²SCAN single point with band energies, 3 runs (10 atoms, 196 k-points): from 9 s (bands at 1 k-point) to 21 s (bands at 77 k-points) on 4 vCPUs (AMD EPYC), summing to 42 s.", "r²SCAN single point with band energies (10 atoms, 196 k-points, bands at 393 k-points): 21 s on 16 vCPUs (Intel Xeon).", "r²SCAN single point with band energies, 16 runs (10 atoms, 196 k-points): from 13 s (bands at 19 k-points) to 97 s (bands at 393 k-points) on 4 vCPUs (Intel Xeon), summing to 7.0 min.", "Together these used 43 vCPU-minutes."]}}